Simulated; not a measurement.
{"layers_of": "N(CH3)3", "formula": "C3H9N", "series": "Only the coverage changes.", "face": "Al₃Sc(111)", "about": "Part of a network of reactions for the thermal atomic layer deposition of Al3Sc on itself. The slab was cut from the crystal at rev-vdW-DF2's lattice (a = 4.094 Å), and is 7.3 Å thick, with its lowest 50% of atoms held and Al and Sc outermost. In rev-vdW-DF2 it had the lowest surface energy of 9 endings of 5 low-index faces that aren't polar, each in its smallest cell, at chemical potentials midway between those of the film's equilibria with its two neighbouring solids. In rev-vdW-DF2's tests of this slab with Cl, CO and an adatom, a finer k-mesh than the energies' moved an energy of adsorption by up to 0.03 eV (2.3%), a wider cell (where the site was the same) by 0.04 eV (2.8%), and more held layers by 0.11 eV (7.6%), where the percentages are of those energies' mean size.", "method": "Plane-wave PAW DFT in our DFT code. rev-vdW-DF2 made the structures and vibrations, from starts that learned potentials proposed, and r²SCAN+rVV10, optB88-vdW and RPBE are single points on those structures. optB88-vdW is close kin to rev-vdW-DF2, so their agreement shows little. RPBE has no dispersion, so it binds large fragments too weakly, to the slab and to each other. A star marks what is adsorbed. Energies are electronic, with no zero-point energy unless they say so. PET-MAD ran with D3 dispersion. The slab is Al48Sc16, with its lowest 32 atoms held, in a cell of 1.16 nm² by 25 Å, with a dipole correction. Its k-mesh is 2×2 shifted for structures and 3×3 shifted for energies, which are extrapolated from a Gaussian smearing of 0.2 eV. Each energy had a search for lower electronic states. rev-vdW-DF2's also tested for a magnet, and the other methods have spin only where it found one. Each layer is the lowest that was found with every copy whole and touching the slab, and with no atom of the slab over about 1.8 Å from its site. It has to repeat with the cell, so an order that doesn't fit is missed. Copies may not come within bonding distance, of about 1.25 single bonds, except by metal, Si or B atoms, or as bare P. Nothing here tests a layer against breaking up, or against a compound of the film.", "known_errors": ["Against 9 binding energies of H, O and small molecules on Ru, Rh and Ir, derived from measurements, the mean absolute error was 0.33 eV (29% of the mean size) in rev-vdW-DF2, 0.49 (43%) in r²SCAN+rVV10, 0.33 (29%) in optB88-vdW and 0.29 (25%) in RPBE. In rev-vdW-DF2, all of them were too strong. RPBE's error is mostly that of NH₃ and two alkanes, which it binds too weakly or not at all. In rev-vdW-DF2, 7 differences between them of over 0.2 eV (0.61 on average) were 25% off, and 100% had the right sign. So rev-vdW-DF2 missed our pass mark (0.2 eV and 25%, with differences under 50% off and 85% right in sign). Trends between faces are barely tested. No measured case had a halogen, a precursor or a large ligand, or was on Mo or a compound.", "Against the 7 densest layers seen in vacuum on Ru and Rh, the mean absolute error was 0.10 of a layer (17% of the mean size) in rev-vdW-DF2, 0.14 (23%) in r²SCAN+rVV10, 0.10 (17%) in optB88-vdW and 0.08 (14%) in RPBE. Ours end where one more molecule binds by under 30 kT, partly at assumed temperatures, and Cl's and Br's were 56% and 31% too dense in rev-vdW-DF2, though slow sticking may limit the measured ones. Against 2 measured falls of binding with coverage on Ru, the mean absolute error was 0.18 eV (41% of the mean size) in rev-vdW-DF2, 0.15 (34%) in r²SCAN+rVV10, 0.18 (40%) in optB88-vdW and 0.07 (16%) in RPBE. So rev-vdW-DF2 met our pass mark (20% in the layers, and 0.2 eV and 50% in the falls). No measured case was of a large ligand, or on Mo or a compound.", "For 42 random fragments and faces, a search twice as long from another seed differed by 0.010 eV a copy on average over 216 counts (4% of their mean change with coverage), and 0.24 at worst, where no atom of the slab had moved by over 0.8 Å. Where one had, it was 0.037 eV a copy on average over 69 counts (11% of their mean change with coverage), and 0.23 at worst.", "In 54 random cases with no spin in the narrower cells, VASP's r²SCAN+rVV10 gave the changes in a copy's mean energy with coverage within 0.011 eV of this program's on average (2.4% of their mean size), and 0.05 eV at worst."], "search": "At each count the learned potential PET-MAD began 64 to 96 relaxations, of ordered and random arrangements and of changes to the lowest. Another learned potential also ranked the lowest, with short anneals. DFT relaxed up to 4 of each count, and a lower one may exist.", "reaction": "N(CH3)3(g) → N(CH3)3*", "how_to_read": "A further copy's energy is the mean for those added since the row before. Structures have z from the clean slab's highest atom, and leave out H. Distances between copies leave out H.", "clean_face_in_rev-vdW-DF2": {"sides_Å": [[11.58, 0.0], [-5.79, 10.03]], "repeats_of_its_smallest_cell": 4, "work_function_eV": 4.43, "highest_atoms_Å": "Sc 0.00 0.00 -0.20; Sc -2.90 5.02 -0.20; Sc 5.79 0.00 -0.20; Sc 2.89 5.02 -0.20; Al -2.90 10.00 -0.02; Al -0.01 4.99 -0.02; Al 2.89 10.00 -0.02; Al 5.78 4.99 -0.02; Al 1.43 2.52 0.00; Al -1.46 7.53 0.00; Al 7.22 2.52 0.00; Al 4.33 7.53 0.00; Al -1.43 2.53 -0.02; Al -4.32 7.54 -0.02; Al 4.36 2.53 -0.02; Al 1.47 7.54 -0.02"}, "layers": [{"copies": 1, "per_nm²": 0.9, "each_further_copy_eV": {"rev-vdW-DF2": -1.02, "r²SCAN+rVV10": -1.1, "optB88-vdW": -1.09, "RPBE": -0.22, "range": "0.88 eV, 103% of their mean size (0.08 eV without RPBE)", "signs": "agree"}, "in_rev-vdW-DF2": {"copies_by_their_bonds": {"N to 1 Sc": 1}, "bonds_to_the_slab_Å": {"N–Sc": "2.50"}, "mean_bader_charge_e": -0.07, "work_function_eV": 3.68, "largest_move_of_a_slab_atom_Å": 0.29, "structure_Å": "C -1.52 5.10 3.13; N -2.90 5.01 2.60; C -3.52 3.78 3.13; C -3.66 6.17 3.12"}}, {"copies": 2, "per_nm²": 1.7, "each_further_copy_eV": {"rev-vdW-DF2": -0.9, "r²SCAN+rVV10": -0.95, "optB88-vdW": -0.99, "RPBE": 0.05, "range": "1.04 eV, 144% of their mean size (0.09 eV without RPBE)", "signs": "differ, but only by RPBE's"}, "mean_of_all_copies_eV": {"rev-vdW-DF2": -0.96, "r²SCAN+rVV10": -1.03, "optB88-vdW": -1.04, "RPBE": -0.09}, "in_rev-vdW-DF2": {"copies_by_their_bonds": {"N to 1 Sc": 2}, "bonds_to_the_slab_Å": {"N–Sc": "2.55"}, "to_the_nearest_other_copy_Å": "3.87", "mean_bader_charge_e": -0.09, "work_function_eV": 3.19, "largest_move_of_a_slab_atom_Å": 0.27, "structure_Å": "C 10.07 5.03 3.14; N 8.69 4.99 2.62; C 8.03 3.77 3.14; C 7.97 6.16 3.16; C 1.39 0.02 3.14; N 0.01 -0.03 2.62; C -0.72 1.14 3.16; C -0.65 -1.24 3.13"}}, {"copies": 3, "per_nm²": 2.6, "each_further_copy_eV": {"rev-vdW-DF2": -0.82, "r²SCAN+rVV10": -0.87, "optB88-vdW": -0.95, "RPBE": 0.27, "range": "1.22 eV, 168% of their mean size (0.13 eV without RPBE)", "signs": "differ, but only by RPBE's"}, "mean_of_all_copies_eV": {"rev-vdW-DF2": -0.91, "r²SCAN+rVV10": -0.97, "optB88-vdW": -1.01, "RPBE": 0.03}, "in_rev-vdW-DF2": {"copies_by_their_bonds": {"N to 1 Sc": 3}, "bonds_to_the_slab_Å": {"N–Sc": "2.58 to 2.59"}, "to_the_nearest_other_copy_Å": "3.81", "mean_bader_charge_e": -0.09, "work_function_eV": 2.84, "largest_move_of_a_slab_atom_Å": 0.25, "structure_Å": "C 1.33 -0.10 3.18; N -0.04 -0.04 2.64; C -0.68 1.18 3.17; C -0.79 -1.21 3.14; C 10.12 4.96 3.13; N 8.73 5.01 2.64; C 7.99 3.86 3.18; C 8.10 6.24 3.17; C 5.11 1.28 3.13; N 5.76 0.05 2.64; C 5.01 -1.10 3.18; C 7.13 -0.01 3.18"}}, {"copies": 4, "per_nm²": 3.4, "each_further_copy_eV": {"rev-vdW-DF2": -0.76, "r²SCAN+rVV10": -0.81, "optB88-vdW": -0.91, "RPBE": 0.49, "range": "1.40 eV, 189% of their mean size (0.15 eV without RPBE)", "signs": "differ, but only by RPBE's"}, "mean_of_all_copies_eV": {"rev-vdW-DF2": -0.87, "r²SCAN+rVV10": -0.93, "optB88-vdW": -0.99, "RPBE": 0.15}, "in_rev-vdW-DF2": {"copies_by_their_bonds": {"N to 1 Sc": 4}, "bonds_to_the_slab_Å": {"N–Sc": "2.63"}, "to_the_nearest_other_copy_Å": "3.85", "mean_bader_charge_e": -0.1, "work_function_eV": 2.56, "largest_move_of_a_slab_atom_Å": 0.23, "structure_Å": "C 5.00 1.19 3.16; N 5.73 0.01 2.67; C 5.07 -1.20 3.18; C 7.10 0.06 3.20; C 4.21 5.08 3.19; N 2.84 5.03 2.67; C 2.10 6.20 3.16; C 2.18 3.82 3.18; C -0.79 1.18 3.16; N -0.06 0.01 2.67; C -0.71 -1.20 3.18; C 1.31 0.06 3.19; C -3.69 6.20 3.16; N -2.95 5.03 2.66; C -1.58 5.07 3.19; C -3.61 3.82 3.18"}}], "denser_layers": "With 5 copies PET-MAD's relaxations left no such layer: a copy rose out of contact with the slab (32 starts). DFT didn't try that count. So the last row is where the search ended, and a real layer may saturate before or after it.", "whether_the_methods_agree_on_further_copies": {"margin_eV": 0.05, "on_each_member's_sign": {"agree": 1, "disagree": 2, "too_close_to_tell": 1}, "on_each_pair's_order": {"agree": 4, "disagree": 0, "too_close_to_tell": 2}}, "run_times": ["a search for a fragment's layers with the learned potential PET-MAD (129 atoms): 1,201 s on 16 vCPUs (AMD EPYC).", "anneals by molecular dynamics, and relaxations with a learned potential, and not DFT, 4 runs (77 to 116 atoms): 40 to 119 s each on one shared H100.", "relaxations with a learned potential, and not DFT, 4 runs (77 to 116 atoms): 1 to 2 s each on one shared H100.", "rev-vdW-DF2 relaxation of a slab in our DFT code, 17 runs (64 to 116 atoms): 17 to 198 s each on 16 vCPUs (AMD EPYC, Intel Xeon).", "rev-vdW-DF2 single point on a slab in our DFT code, with a search for lower electronic states, 6 runs (64 to 116 atoms): 14 to 222 s each on 16 vCPUs (AMD EPYC).", "r²SCAN+rVV10 single point on a slab in our DFT code, with a search for lower electronic states, 5 runs (64 to 116 atoms): 59 to 108 s each on 16 vCPUs (AMD EPYC).", "optB88-vdW single point on a slab in our DFT code, with a search for lower electronic states, 5 runs (64 to 116 atoms): 23 to 47 s each on 16 vCPUs (AMD EPYC).", "RPBE single point on a slab in our DFT code, with a search for lower electronic states, 5 runs (64 to 116 atoms): 12 to 39 s each on 16 vCPUs (AMD EPYC)."]}